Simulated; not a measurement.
{"formula": "GaSiTe3", "space_group": "P-31m", "property": "refractive index and optical absorption", "method": {"name": "r²SCAN+rVV10 by independent particles, moved to HSE06's gap, without excitons, local fields, phonons or spin–orbit coupling", "program": "dft", "known_error": "In our tests on 54 crystals with direct gaps over 1.2 eV, it missed the refractive index measured below the gap by 3% on average, while Abbe numbers were about a quarter too high, and absorption near the edge was often only half the measured."}, "notes": ["Local fields would lower the index and the absorption most for light polarised perpendicular to its layers. In our tests on four layered semiconductors, that index less the one within the layers was 0.2 to 0.6 too high, so a large birefringence may be half the real one, and a small one many times too small or of the wrong sign. If p, d or f levels of Te form a band edge, spin–orbit coupling mixes them, which can brighten a weak or forbidden transition, though not one that parity forbids, and can shrink the spread between polarisations.", "Coordinates of k are in the reciprocal axes of the conventional cell.", "The remaining notes are on the crystal's structure and ground state.", "The ground state's two gaps alone don't show whether spin–orbit coupling has inverted the bands.", "With spin–orbit coupling a gap in r²SCAN+rVV10 is usually too narrow, unless the bands are inverted, so it needn't be nearer the real one than the gap without."], "caution": "Some of these results are doubtful; see the notes after them.", "values": {"refractive_index_at_long_wavelengths": 3.61, "electronic_permittivity": 13.1, "refractive_index_at_589_nm": 3.85, "refractive_index_at_589_nm_by_polarisation": {"across c": 4.1, "along c": 3.29}, "birefringence_at_long_wavelengths": 0.539, "birefringence_at_589_nm": 0.818, "abbe_number": null, "onset_of_direct_absorption_at_1_per_μm_eV": 1.16, "onset_above_band_gap_eV": 0.54, "onset_of_direct_absorption_at_10_per_μm_eV": 1.52, "direct_absorption_at_589_nm_per_μm": 22, "efficiency_of_an_ideal_solar_cell_0.5_μm_thick_by_direct_absorption_percent": 14.0}, "structure": {"cell": {"a": 6.887, "c": 7.111}, "sites": [["Ga", "2c", "1/3", "2/3", 0], ["Si", "2e", 0, 0, 0.1615], ["Te", "6k", 0.3515, 0, 0.2524]], "relaxed_in": "r²SCAN+rVV10", "starting_structure": "a calculated one from the Alexandria database"}, "ground_state": {"method": "r²SCAN+rVV10", "program": "dft", "energy_above_hull_meV_per_atom": 51, "magnetic_order": "none"}, "notes_on_the_results": {"notes": ["Every transition is moved up by 0.32 eV, which makes the least direct gap 0.85 eV, as in HSE06. The band gap in HSE06 is 0.62 eV, and without phonons nothing is absorbed between the two.", "The transition across r²SCAN+rVV10's least direct gap, at a point near k = (0.65, −0.3, 0.26), is forbidden or nearly so: its Kane energy 2|p|²/m is under 0.01 eV. The first transition at that point whose mean Kane energy is 1 eV or more lies 1.20 eV higher.", "Direct absorption that is under 1 per μm, but can still matter in a thick piece, begins at the least direct gap of 0.85 eV.", "Some polarisation reaches 1 per μm at 1.12 eV, and at 1.28 eV all of them do, a spread of 0.16 eV. By axis, it is first reached at 1.12 eV across c and 1.28 eV along c.", "Up to 8 eV, the mean ε₂, smoothed, has peaks of 16 at 3.3 eV and 15 at 5.2 eV.", "Light of 589 nm lies above the direct gap, so the index there is the real part of a complex one, which we haven't tested and which can change fast with the wavelength. The mean index doesn't rise from 656 nm to 486, where it is 4.13 and 3.79, so it has no Abbe number.", "Sunlight (AM1.5G) offers 61.6 mA/cm² above the band gap of 0.62 eV, of which a film 500 nm thick on a mirror, with no reflection at its front, absorbs 44.7 by direct transitions. With only the radiative loss of a perfect absorber with that gap, a film's efficiency would be 14.0%.", "Spin–orbit coupling, which is left out, narrows the least direct gap by 0.23 eV, and may move the onsets by as much. A solar cell's efficiency could be far from this one.", "The onsets share the error of HSE06's gap. In our tests on 27 semiconductors to which it gave under 1 eV, HSE06 missed the measured gap by 0.2 eV on average.", "The remaining notes are on the crystal's structure and ground state.", "In r²SCAN+rVV10, a gap as narrow as this crystal's is often half the real one, or less."]}, "run_times": {"this_property": ["HSE06 single point with band energies (10 atoms, 4×4×4 k-mesh, bands at 4 k-points): 37 s on 16 vCPUs (AMD EPYC).", "r²SCAN+rVV10 single point with independent-particle optics, 2 runs (10 atoms, 5×5×5 k-mesh): 21 s (1 k-point for the optics, 17 empty bands) and 8.8 min (52 empty bands) on 4 vCPUs (AMD EPYC).", "Together these used 47 vCPU-minutes."]}}